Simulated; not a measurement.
{"material": "Mg₀.₀₆₂₅Zn₀.₉₃₇₅O/Mg₀.₂₅Cd₀.₁₂₅Zn₀.₆₂₅O on ZnO(0001)", "family": "junctions of wurtzite nitrides and oxides", "design": {"substrate": "ZnO", "face": "0001", "first": "Mg0.0625Zn0.9375O", "second": "Mg0.25Cd0.125Zn0.625O"}, "junction": "Mg₀.₀₆₂₅Zn₀.₉₃₇₅O/Mg₀.₂₅Cd₀.₁₂₅Zn₀.₆₂₅O on ZnO(0001)", "substrate": "ZnO", "face": "0001", "method": "VASP. Each layer is strained to the substrate's lattice and relaxed in r²SCAN+rVV10. Its band edges are HSE06's, plus the shift that spin–orbit coupling gives the valence edge in r²SCAN. A superlattice of the two, relaxed in r²SCAN, lines them up. An alloy's conduction edge is the centre of its lowest unfolded valley.", "check_against_measurements": {"summary": "Against ten measured wurtzite junctions, all with GaN or ZnO as one side, changes in the barrier for holes were worse than predicting none. That comes from ScAlN on GaN, which missed a second-hand value (Jin et al., 2020, as quoted by Lonergan et al., 2026) by 0.79 eV. Our DFT code gives the same barrier within 0.01, and the cause is unchecked. Scandium was left out of these rules after that was seen. The other nine missed by 0.07 on average, where their measured barriers average only 0.11 and none is over 0.25, so they miss the bar too. Of four barriers for electrons, two came out at about half the measured value, and one at over twice it. Larger barriers are unchecked, and the gaps weren't scored.", "properties": {"barrier for electrons": {"bar": "missed, with only four measured junctions against the six needed, which were 0.18 eV off on barriers that average 0.33", "least_change_taken_as_resolved": "0.35 eV"}, "barrier for holes": {"bar": "missed, with an error in a change of 0.25 eV, or 0.09 without one junction with scandium, where predicting no change has 0.17 and the bar is half of that", "least_change_taken_as_resolved": "0.35 eV"}}, "failed": {"barrier for holes, counting one junction with scandium, which was then left out of the family": "an error in a change of 0.25 eV, against a bar of 0.09 and 0.17 for predicting no change"}}, "limits": "The atoms are at rest and the interfaces abrupt. Each layer is taken as coherent and uniform, whether or not it could be grown so. This method's gaps are mostly too small, by up to about 0.3 eV in cubic III–V compounds, 0.5 in cubic II–VI ones and 0.9 in ZnO, so it can close a narrow gap that is really open. On this polar face the layers' polarisation gives them fields. The barriers are the steps at the interfaces, without those. An alloy's small cell can split its top valence bands without any strain, which lifts its valence edge. The small cell also mixes the valleys, so the conduction edge can lie 0.3 eV above the cell's lowest level, and is then uncertain by about 0.1. The line-up is the mean over two cuts of the alloy's cell, of which the first is shown.", "definition": "A barrier is the step in energy that a carrier meets in passing from the first layer into the second, as the mean of the superlattice's two interfaces. For electrons it is the second layer's conduction edge less the first's, and for holes the first layer's valence edge less the second's.", "barriers_eV": {"HSE06": {"electrons": -0.084, "holes": 0.141}, "HSE06 with spin–orbit coupling": {"electrons": -0.084, "holes": 0.158}}, "alignment_as_calculated": "of type II, with electrons in the second layer and holes in the first, whose edges lie 2.52 eV apart, though its smaller barrier is near enough to zero for the method's error to change the type", "fields_along_0001_in_the_superlattices_layers_MV_per_cm": [2.3, -1.4], "first_layer": {"material": "Mg0.0625Zn0.9375O", "cell": "one special quasirandom structure of 32 atoms", "unstrained_a_by_Vegards_law_A": 3.229, "mean_strain_in_plane_percent": -0.03, "strain_along_growth_axis_percent": -0.1, "mean_tensile_stress_in_plane_GPa": -0.2, "mean_bond_lengths_A": {"Mg–O": 1.957, "Zn–O": 1.97}, "band_gap_eV": {"HSE06": 2.628, "HSE06 with spin–orbit coupling": 2.606}, "HSE06_valleys_above_conduction_edge_eV": {"Γ": [0.0], "U": [4.74, 4.74, 4.74], "M": [5.28, 5.28, 5.28], "K": [6.69]}, "r2SCAN_splitting_of_top_two_valence_bands_by_strain_and_the_cells_low_symmetry_eV": 0.035, "structure_before_relaxing": {"cell_A": [[6.456, 0.0, 0.0], [-3.228, 5.591, 0.0], [0.0, 0.0, 10.428]], "symbols": ["Mg", "O", "Zn", "O", "Zn", "O", "Zn", "O", "Zn", "O", "Zn", "O", "Zn", "O", "Zn", "O", "Zn", "O", "Zn", "O", "Zn", "O", "Zn", "O", "Zn", "O", "Zn", "O", "Zn", "O", "Zn", "O"], "positions_A": [[0.0, 1.864, 1.303], [0.0, 1.864, 3.259], [1.614, 0.932, 3.91], [1.614, 0.932, 0.652], [0.0, 1.864, 6.517], [0.0, 1.864, 8.473], [1.614, 0.932, 9.124], [1.614, 0.932, 5.866], [-1.614, 4.659, 1.303], [-1.614, 4.659, 3.259], [0.0, 3.727, 3.91], [0.0, 3.727, 0.652], [-1.614, 4.659, 6.517], [-1.614, 4.659, 8.473], [0.0, 3.727, 9.124], [0.0, 3.727, 5.866], [3.228, 1.864, 1.303], [3.228, 1.864, 3.259], [4.842, 0.932, 3.91], [4.842, 0.932, 0.652], [3.228, 1.864, 6.517], [3.228, 1.864, 8.473], [4.842, 0.932, 9.124], [4.842, 0.932, 5.866], [1.614, 4.659, 1.303], [1.614, 4.659, 3.259], [3.228, 3.727, 3.91], [3.228, 3.727, 0.652], [1.614, 4.659, 6.517], [1.614, 4.659, 8.473], [3.228, 3.727, 9.124], [3.228, 3.727, 5.866]]}, "structure_after_relaxing": {"cell_A": [[6.456, 0.0, 0.0], [-3.228, 5.591, 0.0], [0.0, 0.0, 10.415]], "symbols": ["Mg", "O", "Zn", "O", "Zn", "O", "Zn", "O", "Zn", "O", "Zn", "O", "Zn", "O", "Zn", "O", "Zn", "O", "Zn", "O", "Zn", "O", "Zn", "O", "Zn", "O", "Zn", "O", "Zn", "O", "Zn", "O"], "positions_A": [[0.0, 1.864, 1.277], [-0.0, 1.864, 3.242], [1.607, 0.936, 3.897], [1.607, 0.936, 0.664], [0.0, 1.864, 6.509], [0.0, 1.864, 8.486], [1.621, 0.928, 9.105], [1.612, 0.933, 5.872], [-1.605, 4.664, 1.288], [-1.612, 4.66, 3.267], [-0.0, 3.719, 3.897], [0.0, 3.719, 0.664], [-1.615, 4.659, 6.496], [-1.615, 4.658, 8.472], [-0.0, 3.735, 9.105], [0.0, 3.725, 5.872], [3.228, 1.854, 1.288], [3.228, 1.861, 3.267], [4.849, 0.936, 3.897], [4.849, 0.936, 0.664], [3.228, 1.865, 6.496], [3.228, 1.865, 8.472], [4.835, 0.928, 9.105], [4.844, 0.933, 5.872], [1.605, 4.664, 1.288], [1.612, 4.66, 3.267], [3.228, 3.727, 3.89], [3.228, 3.727, 0.668], [1.615, 4.659, 6.497], [1.615, 4.658, 8.472], [3.228, 3.727, 9.107], [3.228, 3.727, 5.867]]}}, "second_layer": {"material": "Mg0.25Cd0.125Zn0.625O", "cell": "one special quasirandom structure of 32 atoms", "unstrained_a_by_Vegards_law_A": 3.276, "mean_strain_in_plane_percent": -1.47, "strain_along_growth_axis_percent": 1.08, "mean_tensile_stress_in_plane_GPa": -3.4, "mean_bond_lengths_A": {"Cd–O": 2.151, "Mg–O": 1.953, "Zn–O": 1.971}, "band_gap_eV": {"HSE06": 2.685, "HSE06 with spin–orbit coupling": 2.68}, "HSE06_valleys_above_conduction_edge_eV": {"Γ": [0.0], "U": [4.53, 4.48, 4.57], "M": [5.1, 4.99, 5.06], "K": [6.03]}, "r2SCAN_splitting_of_top_two_valence_bands_by_strain_and_the_cells_low_symmetry_eV": 0.04, "structure_before_relaxing": {"cell_A": [[6.456, 0.0, 0.0], [-3.228, 5.591, 0.0], [0.0, 0.0, 10.668]], "symbols": ["Mg", "O", "Zn", "O", "Zn", "O", "Zn", "O", "Zn", "O", "Cd", "O", "Mg", "O", "Zn", "O", "Mg", "O", "Zn", "O", "Zn", "O", "Zn", "O", "Zn", "O", "Mg", "O", "Cd", "O", "Zn", "O"], "positions_A": [[0.0, 1.864, 1.334], [0.0, 1.864, 3.334], [1.614, 0.932, 4.001], [1.614, 0.932, 0.667], [0.0, 1.864, 6.668], [0.0, 1.864, 8.668], [1.614, 0.932, 9.335], [1.614, 0.932, 6.001], [-1.614, 4.659, 1.334], [-1.614, 4.659, 3.334], [0.0, 3.727, 4.001], [0.0, 3.727, 0.667], [-1.614, 4.659, 6.668], [-1.614, 4.659, 8.668], [0.0, 3.727, 9.335], [0.0, 3.727, 6.001], [3.228, 1.864, 1.334], [3.228, 1.864, 3.334], [4.842, 0.932, 4.001], [4.842, 0.932, 0.667], [3.228, 1.864, 6.668], [3.228, 1.864, 8.668], [4.842, 0.932, 9.335], [4.842, 0.932, 6.001], [1.614, 4.659, 1.334], [1.614, 4.659, 3.334], [3.228, 3.727, 4.001], [3.228, 3.727, 0.667], [1.614, 4.659, 6.668], [1.614, 4.659, 8.668], [3.228, 3.727, 9.335], [3.228, 3.727, 6.001]]}, "structure_after_relaxing": {"cell_A": [[6.456, 0.0, 0.0], [-3.228, 5.591, 0.0], [0.0, 0.0, 10.688]], "symbols": ["Mg", "O", "Zn", "O", "Zn", "O", "Zn", "O", "Zn", "O", "Cd", "O", "Mg", "O", "Zn", "O", "Mg", "O", "Zn", "O", "Zn", "O", "Zn", "O", "Zn", "O", "Mg", "O", "Cd", "O", "Zn", "O"], "positions_A": [[0.014, 1.819, 1.282], [0.032, 1.733, 3.222], [1.623, 0.933, 4.024], [1.625, 0.932, 0.616], [0.016, 1.842, 6.723], [-0.019, 1.84, 8.709], [1.62, 0.923, 9.342], [1.623, 0.922, 6.024], [-1.628, 4.674, 1.298], [-1.72, 4.735, 3.25], [0.004, 3.723, 4.036], [-0.02, 3.695, 0.696], [-1.631, 4.671, 6.728], [-1.649, 4.649, 8.695], [-0.061, 3.702, 9.403], [-0.081, 3.69, 6.191], [3.207, 1.821, 1.343], [3.208, 1.872, 3.311], [4.842, 0.955, 3.929], [4.824, 0.956, 0.681], [3.233, 1.898, 6.638], [3.221, 1.865, 8.636], [4.809, 0.964, 9.412], [4.857, 1.087, 5.897], [1.613, 4.665, 1.261], [1.728, 4.725, 3.236], [3.234, 3.729, 3.944], [3.233, 3.674, 0.698], [1.689, 4.72, 6.803], [1.598, 4.648, 8.96], [3.245, 3.69, 9.43], [3.357, 3.702, 5.899]]}}, "superlattice_before_relaxing": {"cell_A": [[6.456, 0.0, 0.0], [-3.228, 5.591, 0.0], [0.0, 0.0, 31.655]], "symbols": ["Mg", "O", "Zn", "O", "Zn", "O", "Zn", "O", "Zn", "O", "Zn", "O", "Zn", "O", "Zn", "O", "Zn", "O", "Zn", "O", "Zn", "O", "Zn", "O", "Zn", "O", "Zn", "O", "Zn", "O", "Zn", "O", "Mg", "O", "Zn", "O", "Zn", "O", "Zn", "O", "Zn", "O", "Zn", "O", "Zn", "O", "Zn", "O", "Mg", "O", "Zn", "O", "Zn", "O", "Zn", "O", "Zn", "O", "Cd", "O", "Mg", "O", "Zn", "O", "Mg", "O", "Zn", "O", "Zn", "O", "Zn", "O", "Zn", "O", "Mg", "O", "Cd", "O", "Zn", "O", "Mg", "O", "Zn", "O", "Zn", "O", "Cd", "O", "Mg", "O", "Zn", "O", "Zn", "O", "Mg", "O"], "positions_A": [[0.0, 1.864, 1.277], [-0.0, 1.864, 3.242], [1.607, 0.936, 3.897], [1.607, 0.936, 0.664], [0.0, 1.864, 6.509], [0.0, 1.864, 8.486], [1.621, 0.928, 9.105], [1.612, 0.933, 5.872], [-1.605, 4.664, 1.288], [-1.612, 4.66, 3.267], [0.0, 3.719, 3.897], [0.0, 3.719, 0.664], [-1.615, 4.659, 6.496], [-1.615, 4.658, 8.472], [-0.0, 3.735, 9.105], [0.0, 3.725, 5.872], [3.228, 1.854, 1.288], [3.228, 1.861, 3.267], [4.849, 0.936, 3.897], [4.849, 0.936, 0.664], [3.228, 1.865, 6.496], [3.228, 1.865, 8.472], [4.835, 0.928, 9.105], [4.844, 0.933, 5.872], [1.605, 4.664, 1.288], [1.612, 4.66, 3.267], [3.228, 3.727, 3.89], [3.228, 3.727, 0.668], [1.615, 4.659, 6.497], [1.615, 4.658, 8.472], [3.228, 3.727, 9.107], [3.228, 3.727, 5.867], [0.0, 1.864, 11.693], [-0.0, 1.864, 13.658], [1.607, 0.936, 14.312], [1.607, 0.936, 11.079], [-1.605, 4.664, 11.704], [-1.612, 4.66, 13.682], [0.0, 3.719, 14.312], [0.0, 3.719, 11.079], [3.228, 1.854, 11.704], [3.228, 1.861, 13.682], [4.849, 0.936, 14.312], [4.849, 0.936, 11.079], [1.605, 4.664, 11.703], [1.612, 4.66, 13.682], [3.228, 3.727, 14.306], [3.228, 3.727, 11.083], [0.014, 1.819, 16.905], [0.032, 1.733, 18.845], [1.623, 0.933, 19.647], [1.625, 0.932, 16.239], [0.016, 1.842, 22.346], [-0.019, 1.84, 24.332], [1.62, 0.923, 24.965], [1.623, 0.922, 21.647], [-1.628, 4.674, 16.921], [-1.72, 4.735, 18.873], [0.004, 3.723, 19.659], [-0.02, 3.695, 16.319], [-1.631, 4.671, 22.351], [-1.649, 4.649, 24.318], [-0.061, 3.702, 25.026], [-0.081, 3.69, 21.814], [3.207, 1.821, 16.966], [3.208, 1.872, 18.934], [4.842, 0.955, 19.552], [4.824, 0.956, 16.304], [3.233, 1.898, 22.261], [3.221, 1.865, 24.259], [4.809, 0.964, 25.035], [4.857, 1.087, 21.52], [1.613, 4.665, 16.884], [1.728, 4.725, 18.859], [3.234, 3.729, 19.567], [3.233, 3.674, 16.322], [1.689, 4.72, 22.426], [1.598, 4.648, 24.583], [3.245, 3.69, 25.053], [3.357, 3.702, 21.522], [0.014, 1.819, 27.593], [0.032, 1.733, 29.533], [1.623, 0.933, 30.335], [1.625, 0.932, 26.927], [-1.628, 4.674, 27.608], [-1.72, 4.735, 29.561], [0.004, 3.723, 30.347], [-0.02, 3.695, 27.007], [3.207, 1.821, 27.654], [3.208, 1.872, 29.621], [4.842, 0.955, 30.24], [4.824, 0.956, 26.992], [1.613, 4.665, 27.572], [1.728, 4.725, 29.547], [3.234, 3.729, 30.255], [3.233, 3.674, 27.009]]}, "superlattice_after_relaxing": {"cell_A": [[6.456, 0.0, 0.0], [-3.228, 5.591, 0.0], [0.0, 0.0, 31.655]], "symbols": ["Mg", "O", "Zn", "O", "Zn", "O", "Zn", "O", "Zn", "O", "Zn", "O", "Zn", "O", "Zn", "O", "Zn", "O", "Zn", "O", "Zn", "O", "Zn", "O", "Zn", "O", "Zn", "O", "Zn", "O", "Zn", "O", "Mg", "O", "Zn", "O", "Zn", "O", "Zn", "O", "Zn", "O", "Zn", "O", "Zn", "O", "Zn", "O", "Mg", "O", "Zn", "O", "Zn", "O", "Zn", "O", "Zn", "O", "Cd", "O", "Mg", "O", "Zn", "O", "Mg", "O", "Zn", "O", "Zn", "O", "Zn", "O", "Zn", "O", "Mg", "O", "Cd", "O", "Zn", "O", "Mg", "O", "Zn", "O", "Zn", "O", "Cd", "O", "Mg", "O", "Zn", "O", "Zn", "O", "Mg", "O"], "positions_A": [[-0.015, 1.835, 1.301], [-0.014, 1.829, 3.253], [1.608, 0.924, 3.901], [1.588, 0.944, 0.613], [-0.004, 1.838, 6.501], [0.004, 1.835, 8.475], [1.619, 0.899, 9.115], [1.613, 0.906, 5.869], [-1.653, 4.679, 1.297], [-1.638, 4.652, 3.268], [-0.012, 3.703, 3.868], [-0.013, 3.716, 0.835], [-1.614, 4.628, 6.496], [-1.607, 4.63, 8.469], [0.007, 3.702, 9.113], [-0.004, 3.697, 5.849], [3.218, 1.872, 1.237], [3.216, 1.852, 3.219], [4.821, 0.924, 3.903], [4.842, 0.942, 0.596], [3.223, 1.836, 6.513], [3.232, 1.834, 8.483], [4.846, 0.898, 9.114], [4.834, 0.907, 5.87], [1.625, 4.682, 1.297], [1.612, 4.653, 3.267], [3.215, 3.703, 3.9], [3.213, 3.743, 0.571], [1.606, 4.628, 6.495], [1.618, 4.63, 8.468], [3.233, 3.701, 9.108], [3.223, 3.696, 5.869], [0.012, 1.843, 11.723], [0.018, 1.853, 13.683], [1.638, 0.917, 14.312], [1.613, 0.915, 11.089], [-1.59, 4.639, 11.712], [-1.588, 4.638, 13.689], [0.025, 3.714, 14.351], [0.016, 3.691, 11.085], [3.244, 1.834, 11.703], [3.254, 1.851, 13.679], [4.863, 0.917, 14.339], [4.87, 0.913, 11.087], [1.621, 4.64, 11.72], [1.636, 4.643, 13.696], [3.252, 3.712, 14.337], [3.241, 3.708, 11.08], [0.025, 1.835, 16.901], [0.034, 1.748, 18.842], [1.638, 0.95, 19.616], [1.643, 0.95, 16.277], [0.021, 1.852, 22.344], [-0.032, 1.858, 24.338], [1.604, 0.948, 24.978], [1.624, 0.934, 21.633], [-1.603, 4.685, 16.908], [-1.702, 4.742, 18.87], [0.013, 3.73, 19.669], [0.022, 3.713, 16.33], [-1.629, 4.691, 22.347], [-1.661, 4.678, 24.317], [-0.075, 3.721, 25.02], [-0.083, 3.703, 21.829], [3.239, 1.846, 16.942], [3.227, 1.894, 18.918], [4.848, 0.971, 19.554], [4.85, 0.949, 16.305], [3.23, 1.909, 22.257], [3.202, 1.883, 24.26], [4.792, 0.986, 25.03], [4.858, 1.1, 21.528], [1.644, 4.676, 16.928], [1.746, 4.732, 18.897], [3.26, 3.742, 19.566], [3.247, 3.701, 16.308], [1.694, 4.728, 22.418], [1.584, 4.669, 24.584], [3.234, 3.709, 25.037], [3.367, 3.714, 21.524], [-0.016, 1.842, 27.593], [-0.011, 1.757, 29.536], [1.607, 0.957, 30.284], [1.608, 0.965, 26.947], [-1.647, 4.694, 27.59], [-1.747, 4.748, 29.55], [-0.012, 3.759, 30.319], [-0.039, 3.712, 27.006], [3.2, 1.853, 27.652], [3.209, 1.902, 29.623], [4.817, 0.948, 30.259], [4.804, 0.979, 26.99], [1.598, 4.684, 27.547], [1.715, 4.738, 29.521], [3.209, 3.76, 30.251], [3.219, 3.693, 26.997]]}, "run_times": ["r²SCAN+rVV10 relaxation of a strained layer in VASP, 2 runs (32 atoms): 1,850 to 3,937 s each on 16 vCPUs (AMD EPYC, Intel Xeon).", "r²SCAN and HSE06 levels of a strained layer in VASP, 2 runs (32 atoms): 4,011 to 4,131 s each on 16 vCPUs (AMD EPYC, Intel Xeon).", "r²SCAN levels of a strained layer, without and with spin–orbit coupling, in VASP, 2 runs (32 atoms): 938 to 999 s each on 16 vCPUs (AMD EPYC, Intel Xeon).", "r²SCAN relaxation of the superlattice in VASP, 2 runs (96 atoms): 2,728 to 2,959 s each on 60 vCPUs (AMD EPYC)."]}